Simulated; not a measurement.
{"material": "amorphous Ge₂₉Ga₂₈Te₂₆Se₁₇", "nominal_atomic_percent": {"Ga": 28.0, "Ge": 29.0, "Se": 17.0, "Te": 26.0}, "how_its_cells_were_made": "A learned potential (a NEP) cooled 6 melts of about 100 atoms (starting temperature 1200 K) at 0.7 K/ps, under 0.3 GPa, and another, PET-MAD, annealed them. VASP, in r²SCAN+rVV10 without spin, then relaxed each glass's atoms and volume at 0 K. The melts were cooled under a load, which was chosen to bring six trial glasses near their measured densities. So fast a quench leaves more disorder than a real glass has, and the composition may really crystallise or unmix.", "cell": "Number 3 of 6. One cell's values scatter about the glass's.", "atoms_in_the_cell": {"Ga": 28, "Ge": 29, "Se": 17, "Te": 26}, "structure": {"method": "A learned potential's quench, last relaxed in r²SCAN+rVV10 by our DFT code.", "cubic_cell_side_angstrom": 14.169, "positions_angstrom": {"Ga": [[9.87, 7.66, 1.84], [8.72, 2.56, 13.84], [9.81, 0.3, 4.95], [4.29, 6.21, 5.49], [13.31, 9.94, 6.5], [8.08, 10.38, 9.77], [10.63, 9.45, 4.95], [2.93, 7.21, 12.35], [2.63, 0.68, 1.71], [7.32, 1.03, 2.02], [1.4, 10.44, 12.74], [8.85, 11.59, 2.38], [10.26, 1.72, 7.87], [13.2, 3.83, 8.98], [5.74, 0.61, 7.48], [4.5, 3.67, 3.59], [6.39, 2.17, 11.05], [5.92, 6.79, 9.09], [6.07, 3.07, 7.01], [12.85, 11.94, 9.99], [11.95, 4.04, 0.56], [2.04, 9.4, 4.45], [13.17, 7.36, 12.88], [6.63, 5.5, 1.11], [3.49, 7.06, 2.02], [10.31, 6.86, 10.87], [11.84, 9.63, 9.89], [3.99, 4.03, 8.06]], "Ge": [[13.53, 12.96, 0.87], [4.78, 6.05, 11.18], [6.65, 12.1, 10.86], [11.07, 13.65, 10.79], [1.13, 9.73, 2.15], [7.5, 9.23, 0.0], [13.79, 1.64, 5.43], [10.99, 1.97, 13.89], [12.97, 1.98, 3.04], [9.2, 14.16, 9.24], [11.06, 3.14, 9.72], [0.71, 0.04, 13.17], [2.51, 11.7, 7.97], [9.31, 4.74, 10.19], [7.96, 3.8, 11.93], [2.02, 3.39, 6.68], [8.45, 12.63, 5.96], [11.75, 1.71, 11.61], [9.59, 13.93, 2.57], [3.82, 9.84, 9.41], [0.08, 3.92, 13.82], [14.1, 2.16, 12.07], [1.01, 6.18, 13.57], [12.93, 10.56, 1.68], [7.55, 12.85, 13.04], [2.82, 10.81, 0.62], [6.77, 0.13, 9.71], [11.74, 0.43, 1.46], [2.15, 1.14, 5.54]], "Se": [[14.12, 11.89, 7.79], [6.74, 0.94, 13.63], [9.86, 9.89, 0.92], [2.55, 4.72, 4.64], [9.7, 9.2, 11.23], [4.54, 11.16, 11.36], [7.4, 7.63, 2.05], [11.84, 4.05, 2.96], [3.07, 0.25, 13.6], [3.81, 6.54, 7.82], [12.31, 11.11, 4.63], [6.19, 4.74, 4.98], [4.31, 8.14, 4.04], [6.13, 12.83, 6.15], [0.86, 2.66, 9.9], [1.88, 8.84, 10.89], [4.34, 4.82, 1.41]], "Te": [[4.28, 8.56, 0.02], [6.52, 11.67, 1.04], [6.94, 6.06, 12.71], [13.56, 4.22, 6.42], [10.15, 12.58, 13.02], [7.75, 5.11, 8.1], [10.78, 6.31, 13.76], [8.22, 3.66, 2.03], [3.04, 0.29, 7.99], [3.04, 11.57, 5.42], [4.82, 1.07, 3.35], [12.97, 9.92, 13.13], [0.81, 8.02, 6.25], [9.04, 2.66, 5.78], [1.03, 13.14, 2.87], [12.88, 7.04, 10.24], [11.18, 7.14, 3.92], [0.88, 6.96, 1.95], [8.17, 10.34, 4.61], [1.01, 12.6, 11.12], [11.95, 0.1, 6.55], [6.62, 9.09, 8.11], [11.15, 8.55, 7.43], [1.1, 2.88, 1.89], [4.09, 3.53, 10.78], [9.67, 11.79, 8.15]]}}, "density": {"method": "The volume that VASP's r²SCAN+rVV10 gave after the learned potential's quench.", "known_error": "It was about 4% under the measured density in 32 chalcogenide glasses and films.", "g_per_cm3": 5.09}, "thermal_conductivity": {"method": "Calculated by the harmonic theory of Allen and Feldman, in r²SCAN+rVV10 without spin, by our plane-wave PAW DFT code. That relaxed the cell's atoms again at its volume, to 0.003 eV/Å, and found its force constants by perturbation theory, at 420 eV and Γ. They were interpolated to 4×4×4 wavevectors, with the long-ranged forces of the Born charges. A mode's diffusivity sums its couplings to the others by the heat flux, and we gave that sum's delta function a Gaussian's standard deviation of 0.44 meV, which is four spacings of the lower half of the modes. The modes have Bose–Einstein statistics, and the structure is frozen at every temperature. Anharmonicity, the long free paths of sound waves, any electrons' heat and a film's interfaces are left out.", "known_error": "It usually reads low, and it failed its check on changes. For about 35 chalcogenide glasses and films at room temperature, it gave a median of about 0.75 of the measured value, and 0.6 to 1.15 for eight in ten. Most bulk selenides read about 0.7, as did Ge₂Sb₂Te₅, the best-measured film, while one laboratory's films and two Te-rich glasses mostly read high. It followed the changes among bulk Ge–Ga–Se glasses, but among like tellurides it did worse than assuming none. Other temperatures are unchecked, and many such glasses soften or crystallise below 600 K.", "at_300_k_w_per_m_k": 0.198, "along_x_y_and_z_at_300_k_w_per_m_k": [0.184, 0.208, 0.202], "by_temperature_w_per_m_k": {"100 K": 0.176, "150 K": 0.189, "200 K": 0.194, "250 K": 0.197, "300 K": 0.198, "400 K": 0.2, "500 K": 0.2, "600 K": 0.201}}, "dielectric_response": {"method": "Perturbation theory in r²SCAN+rVV10 by our DFT code, on one shifted k-point, with the ions' part from the harmonic modes at Γ. One soft mode can dominate that part in a cell.", "known_error": "These weren't checked against measurements, and defect levels in a quenched cell's gap can inflate them. In 99 chalcogenide cells the electronic constant was a median 6% above that of a method in VASP, and the static one 9%. In this cell, the program warned that the k-points may be too few for this response.", "electronic_dielectric_constant": 12.7, "static_dielectric_constant": 20.1, "mean_born_charges_e": {"Ga": 2.14, "Ge": 0.78, "Se": -2.15, "Te": -1.77}}, "run_times": ["r²SCAN+rVV10 relaxation, perturbation theory with a field and Allen–Feldman sums in our DFT code (100 atoms): 3,416 s on 16 vCPUs (AMD EPYC)."]}